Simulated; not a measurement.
{"formula": "Y3ScSb4", "space_group": "P2/c", "property": "relaxed structure and formation energy", "method": {"name": "r²SCAN+rVV10", "program": "dft"}, "notes": ["A learned potential took the relaxation's first steps, and DFT finished it. No distortion of lower symmetry was looked for, except any that an order of spins or orbitals brings, so the crystal may be unstable against one.", "The values with spin–orbit coupling rest on a further run, with no atom moved. All the others leave it out.", "The hull is built from a list of measured and predicted phases of these elements, in the same method. Most of those were relaxed by a learned potential and then loosely by DFT, which in a few left the potential's cell as it was.", "In our tests the cohesive energies of 22 transition metals missed by 0.4 eV per atom on average, and a compound carries its elements' errors in proportion.", "The states at the Fermi level are averaged over about 0.1 eV.", "A label such as Y1 counts that element's sites, in the structure's order.", "The formation energy is relative to hcp Y (ferromagnetic in r²SCAN+rVV10, unlike the real metal; the moments lower that metal by about 40 meV per Y atom), hcp Sc (ferromagnetic in r²SCAN+rVV10, unlike the real metal; the moments lower that metal by about 40 meV per Sc atom) and rhombohedral Sb.", "Our list of phases has no other structure of this formula, so none was compared."], "structure": {"cell": {"a": 7.479, "b": 8.636, "c": 7.482, "beta": 109.51}, "sites": [["Y", "2e", 0, 0.1244, 0.25], ["Y", "2e", 0, 0.626, 0.25], ["Y", "2f", 0.5, 0.3741, 0.25], ["Sc", "2f", 0.5, 0.8757, 0.25], ["Sb", "4g", 0.2545, 0.3698, 0.5053], ["Sb", "4g", 0.2603, 0.1195, 0.9996]], "relaxed_in": "r²SCAN+rVV10", "before_relaxation": {"source": "a calculated one from the Alexandria database", "space_group": "P2/c", "cell": {"a": 7.508, "b": 8.691, "c": 7.511, "beta": 109.5}, "sites": [["Y", "2e", 0, 0.1245, 0.25], ["Y", "2e", 0, 0.6262, 0.25], ["Y", "2f", 0.5, 0.3743, 0.25], ["Sc", "2f", 0.5, 0.8756, 0.25], ["Sb", "4g", 0.2547, 0.3698, 0.5053], ["Sb", "4g", 0.2605, 0.1194, 0.9997]]}}, "values": {"formation_energy_eV_per_atom": -1.323, "energy_above_hull_meV_per_atom": 14, "cohesive_energy_eV_per_atom": 4.88, "band_gap_eV": 0.0, "states_at_fermi_level_per_eV_per_atom": 0.12, "unenhanced_sommerfeld_coefficient_mJ_per_K2_per_mol_of_atoms": 0.28, "density_g_per_cm3": 5.82, "volume_Å3_per_atom": 28.47, "magnetic_order": "none", "formation_energy_with_spin_orbit_eV_per_atom": -1.324, "band_gap_with_spin_orbit_eV": 0.0, "states_at_fermi_level_with_spin_orbit_per_eV_per_atom": 0.13, "dimensions_of_bonding": 3, "is_polar": false, "nearest_neighbours_Å": {"Sc–Sb": 2.99, "Y–Sb": 3.05}, "neighbours": {"Y1": "6 Sb (2 at 3.05, 2 at 3.06 and 2 at 3.12 Å) [octahedron]", "Y2": "6 Sb (2 at 3.05, 2 at 3.11 and 2 at 3.12 Å) [octahedron]", "Y3": "6 Sb (2 at 3.05 and 4 at 3.06 Å) [octahedron]", "Sc": "6 Sb (4 at 2.99 and 2 at 3.00 Å) [octahedron]", "Sb1": "1 Sc at 3.00 Å and 5 Y (1 at 3.05, 3 at 3.06 and 1 at 3.12 Å)", "Sb2": "2 Sc at 2.99 Å and 4 Y (2 at 3.05, 1 at 3.11 and 1 at 3.12 Å)"}, "lowest_mixture_of_other_formulas": [{"formula": "YSb", "space_group": "Fm-3m", "share_of_atoms": 0.75, "formation_energy_eV_per_atom": -1.405, "structure_is_from": "the Materials Project"}, {"formula": "ScSb", "space_group": "Fm-3m", "share_of_atoms": 0.25, "formation_energy_eV_per_atom": -1.13, "structure_is_from": "the Materials Project"}], "energy_above_that_mixture_meV_per_atom": 14}, "notes_on_the_results": {"notes": ["No lower state came from starting with parallel spins.", "Its electrons could fill whole bands, but these overlap the next by at least 1.02 eV."], "on_the_method": {"known_error": "On compounds with a large volume per atom in our tests, it missed measured formation enthalpies by 0.06 eV per atom and volumes by 1.7% on average. Its competing phases and elements may have used any of our builds. Put on one zero, their energies agreed within 0.13 meV per atom in nine of ten, but about one magnetic run in fifty ended in another state."}}, "run_times": {"relaxation_and_ground_state": ["The learned potential PET-MAD, first guess at the structure, which DFT may not use (16 atoms): 7 s on 4 vCPUs (AMD EPYC).", "r²SCAN+rVV10 single point, 5 runs (16 atoms): from 5 s (3×3×3 k-mesh, spin-polarised) to 24 s (192 k-points) on 16 vCPUs, summing to 69 s.", "r²SCAN+rVV10 relaxation (16 atoms, 90 k-points, 4 steps): 9 s on 16 vCPUs (AMD EPYC).", "r²SCAN+rVV10 single point with band energies (16 atoms, 120 k-points, bands at 174 k-points): 25 s on 16 vCPUs (Intel Xeon).", "r²SCAN+rVV10 single point with density of states (16 atoms, 40 k-points, 320-point k-mesh for the density of states): 31 s on 16 vCPUs (Intel Xeon).", "r²SCAN+rVV10+SOC single point with density of states (16 atoms, 40 k-points, 320-point k-mesh for the density of states): 76 s on 16 vCPUs (Intel Xeon).", "Together these used 56 vCPU-minutes."]}}